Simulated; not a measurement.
{"formula": "Ba3Sn4P6", "space_group": "P2_1/m", "property": "relaxed structure and formation energy", "method": {"name": "r²SCAN+rVV10", "program": "dft"}, "notes": ["A learned potential took the relaxation's first steps, and DFT finished it. No distortion of lower symmetry was looked for, except any that an order of spins or orbitals brings, so the crystal may be unstable against one.", "The values with spin–orbit coupling rest on a further run, with no atom moved. All the others leave it out.", "The hull is built from a list of measured and predicted phases of these elements, in the same method. Most of those were relaxed by a learned potential and then loosely by DFT, which in a few left the potential's cell as it was.", "A label such as Ba1 counts that element's sites, in the structure's order.", "The formation energy is relative to bcc Ba, grey Sn and black P (measured enthalpies usually start from red P or else from white P, which lies higher).", "Our list of phases has no other structure of this formula, so none was compared."], "caution": "Some of these results are doubtful; see the notes after them.", "structure": {"cell": {"a": 8.088, "b": 7.69, "c": 12.214, "beta": 99.76}, "sites": [["Ba", "2e", -0.0014, 0.25, 0.4756], ["Ba", "2e", 0.0935, 0.25, 0.8611], ["Ba", "2e", 0.5845, 0.25, 0.849], ["Sn", "2e", 0.1618, 0.25, 0.186], ["Sn", "2e", 0.6833, 0.25, 0.1882], ["Sn", "4f", 0.4739, 0.0655, 0.3947], ["P", "2e", 0.3945, 0.25, 0.069], ["P", "2e", 0.8865, 0.25, 0.0551], ["P", "4f", 0.1822, 0.5183, 0.3087], ["P", "4f", 0.2754, 0.0176, 0.6885]], "relaxed_in": "r²SCAN+rVV10", "before_relaxation": {"source": "a guess, made by putting other elements into another crystal's structure, and relaxing or resizing it with learned potentials", "space_group": "P2_1/m", "cell": {"a": 8.133, "b": 7.821, "c": 12.212, "beta": 99.95}, "sites": [["Ba", "2e", 0.0057, 0.25, 0.4799], ["Ba", "2e", 0.0931, 0.25, 0.8593], ["Ba", "2e", 0.5828, 0.25, 0.8461], ["Sn", "2e", 0.1617, 0.25, 0.1844], ["Sn", "2e", 0.6839, 0.25, 0.1865], ["Sn", "4f", 0.4755, 0.0684, 0.3951], ["P", "2e", 0.3947, 0.25, 0.0686], ["P", "2e", 0.8864, 0.25, 0.0542], ["P", "4f", 0.1836, 0.5132, 0.3072], ["P", "4f", 0.2748, 0.0123, 0.6896]]}}, "values": {"formation_energy_eV_per_atom": -0.686, "energy_above_hull_meV_per_atom": 28, "cohesive_energy_eV_per_atom": 3.9, "band_gap_eV": 0.89, "gap_is_direct": true, "least_direct_gap_eV": 0.89, "density_g_per_cm3": 4.76, "volume_Å3_per_atom": 28.8, "magnetic_order": "none", "formation_energy_with_spin_orbit_eV_per_atom": -0.684, "band_gap_with_spin_orbit_eV": 0.89, "least_direct_gap_with_spin_orbit_eV": 0.89, "dimensions_of_bonding": 3, "is_polar": false, "nearest_neighbours_Å": {"Sn–P": 2.5, "Ba–P": 3.13}, "neighbours": {"Ba1": "8 P (4 at 3.41, 2 at 3.60 and 2 at 3.68 Å) [distorted BaP₈ cube]", "Ba2": "8 P (6 at 3.13 to 3.30 and 2 at 3.98 Å) and 1 Sn at 3.91 Å", "Ba3": "8 P (6 at 3.20 to 3.42 and 2 at 3.97 Å) and 2 Sn at 3.81 Å", "Sn1 and Sn2": "4 P at 2.50 to 2.55 Å [SnP₄ tetrahedron]", "Sn3": "2 P at 2.50 Å and 2 Sn at 2.73 and 2.84 Å", "P1 and P2": "2 Sn at 2.50 to 2.55 Å (101 to 112° apart) and 4 Ba (2 at 3.13 to 3.31 and 2 at 3.97 to 3.98 Å)", "P3 and P4": "2 Sn at 2.50 to 2.54 Å (90° apart) and 4 Ba at 3.29 to 3.68 Å"}, "shortest_distances_of_other_pairs_Å": {"Ba–Ba": 3.89}, "lowest_mixture_of_other_formulas": [{"formula": "Ba3Sn2P4", "space_group": "P2_1/c", "share_of_atoms": 0.415, "formation_energy_eV_per_atom": -0.964, "structure_is_from": "the Materials Project"}, {"formula": "BaP3", "space_group": "C2/m", "share_of_atoms": 0.369, "formation_energy_eV_per_atom": -0.849, "structure_is_from": "the Materials Project"}, {"formula": "Sn", "share_of_atoms": 0.215}], "energy_above_that_mixture_meV_per_atom": 28}, "notes_on_the_results": {"notes": ["Through its 8 P, Ba1 shares faces with 3 Ba, edges with 4 Ba and 2 Sn, and corners with 4 Ba and 12 Sn. Through its 8 P, Ba2 shares faces with 3 Ba, edges with 6 Ba and 5 Sn, and corners with 2 Ba and 6 Sn. Through its 8 P, Ba3 shares faces with 2 Ba, edges with 6 Ba and 7 Sn, and corners with 6 Ba and 2 Sn. Through their 4 P, Sn1 and Sn2 each share edges with 6 Ba, and corners with 4 Ba and 4 Sn (Sn–P–Sn 90 to 112°). Through its 2 P, Sn3 shares an edge with 1 Ba, and corners with 6 Ba and 2 Sn (Sn–P–Sn 90°).", "The relaxed crystal is itself among the listed phases, one built by analogy with a form of Ba₃Si₄P₆.", "No moments survive from a start with parallel spins.", "The band gap is direct, at the zone-boundary point k = (0, 0, 0.5). Here k is in the reciprocal axes of the conventional cell.", "At its size, the gap in r²SCAN+rVV10 is typically 20 to 40% too narrow, by our tests, and can be under half the real one."], "on_the_method": {"known_error": "On compounds with a large volume per atom in our tests, it missed measured formation enthalpies by 0.06 eV per atom and volumes by 1.7% on average. Its competing phases and elements may have used any of our builds. Put on one zero, their energies agreed within 0.13 meV per atom in nine of ten, but about one magnetic run in fifty ended in another state."}}, "run_times": {"relaxation_and_ground_state": ["The learned potential PET-MAD, first guess at the structure, which DFT may not use (26 atoms): 16 s on 4 vCPUs (AMD EPYC).", "r²SCAN+rVV10 single point, 2 runs (26 atoms): 10 s (12 k-points, spin-polarised) and 15 s (60 k-points) on 16 vCPUs (AMD EPYC).", "r²SCAN+rVV10 single point (26 atoms, 12 k-points): 15 s on 4 vCPUs (AMD EPYC).", "r²SCAN+rVV10 relaxation (26 atoms, 12 k-points, 7 steps): 17 s on 16 vCPUs (AMD EPYC).", "r²SCAN+rVV10 single point with band energies, 3 runs (26 atoms, 12 k-points): from 6 s (bands at 6 k-points) to 18 s (bands at 45 k-points) on 16 vCPUs (AMD EPYC), summing to 33 s.", "r²SCAN+rVV10+SOC single point with band energies (26 atoms, 12 k-points, bands at 12 k-points): 22 s on 16 vCPUs (AMD EPYC).", "Together these used 28 vCPU-minutes."]}}